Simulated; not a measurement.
{"formula": "K5AgCl6", "space_group": "C2/m", "property": "orbital make-up of the electronic states", "method": {"name": "r²SCAN+rVV10, with Löwdin's projections of the states", "program": "our DFT code", "known_error": "In our tests on 61 crystals, our DFT code and VASP agreed within 0.05 eV on a centre and 1 point on a share nine times in ten, but another choice of orbitals often changes a share by 10 to 60% of itself, and typically moves a centre by 0.1 eV, or by 0.3 for an early metal's d and 0.7 for a metal's p."}, "notes": ["Our DFT code projects the states on free atoms' orbitals, made orthogonal by Löwdin's method, and our own script averages over energy, so counts and shares are approximate.", "A shell's centre is the mean energy of the middle 80% of its filled states, over all its element's atoms, and its marks are the means around their 10% and 90% points. Its count includes its share of the bonds, so a formally empty shell has one too.", "Energies are from the valence-band top, and states are counted down to −12 eV, or −17 for K 3p and Cl 3p. A shell may have gaps between its marks, so its centre is a mean and needn't be a level. Weight in a distant band can pull a mark far out, and the centre too.", "The shares of the highest filled and the lowest empty state are means over any states that are degenerate with them. Those within 0.3 eV can differ, since a flatter band nearby can outweigh that state.", "The remaining notes are on the crystal's structure and ground state.", "r²SCAN+rVV10 puts Cu's and Ag's filled d levels too high, so such a compound's gap is typically 1 to 2 eV too narrow, and can close."], "caution": "Some of these results are doubtful; see the notes after them.", "values": {"filled_shells": {"K 3p": {"electrons_per_atom": 6.0, "centre_eV": -11.97, "lower_mark_eV": -12.1, "upper_mark_eV": -11.8}, "Ag 4d": {"electrons_per_atom": 10.0, "centre_eV": -1.22, "lower_mark_eV": -2.5, "upper_mark_eV": -0.1}, "Cl 3p": {"electrons_per_atom": 5.8, "centre_eV": -1.79, "lower_mark_eV": -2.5, "upper_mark_eV": -1.0}}, "shares_within_0.3_eV_of_the_valence_band_top_percent": {"Ag 4d": 54, "Cl 3p": 44, "the rest": 2}, "shares_within_0.3_eV_of_the_conduction_band_bottom_percent": {"Cl 3p": 6, "the rest": 94}, "shares_of_the_highest_filled_state_percent": {"Ag 4d": 53, "Cl 3p": 46, "the rest": 1}, "shares_of_the_lowest_empty_state_percent": {"Cl 3p": 3, "the rest": 97}}, "structure": {"cell": {"a": 7.469, "b": 12.961, "c": 7.455, "beta": 109.49}, "sites": [["K", "2a", 0, 0, 0], ["K", "4g", 0, 0.3308, 0], ["K", "4h", 0, 0.1664, 0.5], ["Ag", "2d", 0, 0.5, 0.5], ["Cl", "4i", 0.2692, 0, 0.735], ["Cl", "8j", 0.2628, 0.1574, 0.2609]], "relaxed_in": "r²SCAN+rVV10", "starting_structure": "a calculated one from the Alexandria database"}, "ground_state": {"method": "r²SCAN+rVV10", "program": "our DFT code", "energy_above_hull_meV_per_atom": 25, "magnetic_order": "none"}, "notes_on_the_results": {"notes": ["The highest energy at which K 3p holds most of the states is −11.69 eV, and the next band begins 8.80 eV above that.", "The rest of the states lies in shells that aren't named, such as most elements' outer s, or in no orbital, as between the atoms. At the conduction-band bottom it is so large that the named shells are a poor description. Most metals' empty p shells aren't projected on, so their neighbours' counts and shares take in part of that weight."]}, "run_times": {"this_property": ["Our DFT code, r²SCAN+rVV10 single point with density of states (12 atoms, 4×4×4 k-mesh, 648-point k-mesh for the density of states): 35 s on 16 vCPUs (Intel Xeon)."]}}